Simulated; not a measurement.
{"formula": "K5Pb3As3", "space_group": "Pnma", "property": "refractive index and optical absorption", "method": {"name": "r²SCAN+rVV10 by independent particles, moved to HSE06's gap, without excitons, local fields, phonons or spin–orbit coupling", "program": "dft", "known_error": "In our tests on 54 crystals with direct gaps over 1.2 eV, it missed the refractive index measured below the gap by 3% on average, while Abbe numbers were about a quarter too high, and absorption near the edge was often only half the measured."}, "notes": ["If p, d or f levels of Pb form a band edge, spin–orbit coupling mixes them, which can brighten a weak or forbidden transition, though not one that parity forbids, and can shrink the spread between polarisations.", "The onsets share the error of HSE06's gap. In our tests on 56 compounds of Tl, Pb or Bi, HSE06 without spin–orbit coupling missed the measured gap by 0.5 eV on average, and was usually too wide.", "The remaining notes are on the crystal's structure and ground state.", "Without spin–orbit coupling, the gap in r²SCAN+rVV10 of a compound of Pb, Bi or Po can be far wider than the real one, as it is in PbTe and Bi₂Te₃.", "With spin–orbit coupling a gap in r²SCAN+rVV10 is usually too narrow, so it needn't be nearer the real one than the gap without."], "caution": "Some of these results are doubtful; see the notes after them.", "structure": {"cell": {"a": 19.435, "b": 12.049, "c": 6.548}, "sites": [["K", "4a", 0, 0, 0], ["K", "4c", 0.1025, 0.25, 0.0469], ["K", "4c", 0.3788, 0.25, 0.2382], ["K", "8d", 0.1784, 0.5465, 0.269], ["Pb", "4c", 0.1951, 0.25, 0.5593], ["Pb", "8d", 0.0447, 0.1169, 0.5186], ["As", "4c", 0.4562, 0.25, 0.741], ["As", "8d", 0.153, 0.0513, 0.7639]], "relaxed_in": "r²SCAN+rVV10", "starting_structure": "a calculated one from the Materials Project"}, "values": {"refractive_index_at_long_wavelengths": 3.12, "electronic_permittivity": 9.76, "refractive_index_at_589_nm": 3.41, "refractive_index_at_589_nm_by_polarisation": {"along a": 3.06, "along b": 4.15, "along c": 3.06}, "birefringence_at_long_wavelengths": 0.802, "birefringence_at_589_nm": 1.084, "abbe_number": null, "onset_of_direct_absorption_at_1_per_μm_eV": 1.34, "onset_above_band_gap_eV": 0.16, "onset_of_direct_absorption_at_10_per_μm_eV": 1.52, "direct_absorption_at_589_nm_per_μm": 37, "efficiency_of_an_ideal_solar_cell_0.5_μm_thick_by_direct_absorption_percent": 28.4}, "ground_state": {"method": "r²SCAN+rVV10", "program": "dft", "energy_above_hull_meV_per_atom": 0, "magnetic_order": "none"}, "notes_on_the_results": {"notes": ["Every transition is moved up by 0.16 eV, which makes the least direct gap 1.26 eV, as in HSE06. The band gap in HSE06 is 1.17 eV, and without phonons nothing is absorbed between the two.", "The transition across r²SCAN+rVV10's least direct gap, at Γ, is weak: its Kane energy 2|p|²/m is 0.25 eV, as a mean over polarisations (0.76 along a, 0.00 along b and 0.00 along c). The first transition at that point whose mean Kane energy is 1 eV or more lies 0.31 eV higher.", "Some polarisation reaches 1 per μm at 1.27 eV, and at 1.56 eV all of them do, a spread of 0.28 eV. By axis, it is first reached at 1.27 eV along a, 1.34 eV along b and 1.56 eV along c.", "Up to 8 eV, the mean ε₂, smoothed by 0.1 eV, has peaks of 12 at 2.0 eV and 11 at 3.6 eV.", "Light of 589 nm lies above the direct gap, so the index there is the real part of a complex one, which we haven't tested and which can change fast with the wavelength. The mean index doesn't rise from 656 nm to 486, where it is 4.04 and 2.99, so it has no Abbe number.", "Sunlight (AM1.5G) offers 41.3 mA/cm² above the band gap of 1.17 eV, of which a film 500 nm thick on a mirror, with no reflection at its front, absorbs 35.3 by direct transitions. With only the radiative loss of a perfect absorber with that gap, a film's efficiency would be 28.4%.", "Spin–orbit coupling, which is left out, narrows the least direct gap by 0.26 eV, and may move the onsets by as much.", "The remaining notes are on the crystal's structure and ground state.", "The ground state's band edges weren't searched for again with spin–orbit coupling, so its gap with that may be too wide."]}, "run_times": {"this_property": ["HSE06 single point with band energies (44 atoms, 4 k-points, bands at 8 k-points): 2.0 min on 32 vCPUs (Intel Xeon).", "r²SCAN+rVV10 single point with independent-particle optics (44 atoms, 12 k-points, 6-point k-mesh for the optics, 524 bands, k·p interpolation between the k-points): 2.4 min on 16 vCPUs (Intel Xeon).", "r²SCAN+rVV10 single point with independent-particle optics (44 atoms, 12 k-points, 1 k-point for the optics, 72 empty bands): 99 s on 16 vCPUs (Intel Xeon).", "Together these used 2.1 vCPU-hours."]}}